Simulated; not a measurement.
{"formula": "SiC", "space_group": "F-43m", "property": "point defect", "of": {"defect": "interstitial Mn"}, "method": {"name": "r²SCAN supercell at one k-point, searched from several starting structures in PBEsol, corrected for its size, and set against HSE06's band edges, with the energies of the states that are stable or nearly so from a larger supercell of 144 atoms", "program": "VASP 6.6.1, with our DFT code for the band edges and the permittivity, and pydefect 0.10.1 for the correction", "known_error": "Twenty-nine levels of Ti to Cu, nearly all in tetrahedral semiconductors, were 0.2 eV from measured ones on average, but both in gaps of over 3.5 eV were 0.8 too high; formation energies were 0.5 eV off for Schottky and Frenkel pairs, nearly all in halides, and a like calculation of neutral oxygen vacancies was 0.8 eV off; those tests had no larger supercell."}, "notes": ["The remaining notes are on the crystal's structure and ground state.", "The gap in r²SCAN is typically 20 to 30% too narrow, by our tests."], "caution": "Some of these results are doubtful; see the notes after them.", "values": {"host_band_gap_eV": 2.23, "stable_charges": [2, 1, 0], "further_charges_may_be_stable": true, "transition_levels": [{"charges": "+2/+1", "above_valence_band_eV": 1.35, "below_conduction_band_eV": 0.88}, {"charges": "+1/0", "above_valence_band_eV": 2.19, "below_conduction_band_eV": 0.04, "kind": "shallow donor"}], "formation_energy_with_fermi_level_at_valence_band_top_eV": {"+3": 2.63, "+2": 2.42, "+1": 3.77, "0": 5.96}, "formation_energy_with_fermi_level_in_mid_gap_eV": 4.65, "growth_for_these_energies": {"favours_the_defect": "most", "chemical_potentials_from_elements_at_0_K_eV": {"Mn": -0.25}, "in_equilibrium_with": ["elemental C", "solid Mn₅Si₃ from the Materials Project"]}, "unpaired_electrons": {"+2": 5, "+1": 0}}, "structure": {"cell": {"a": 4.356}, "sites": [["Si", "4a", 0, 0, 0], ["C", "4c", 0.25, 0.25, 0.25]], "relaxed_in": "r²SCAN", "starting_structure": "a measured one from the Crystallography Open Database"}, "ground_state": {"method": "r²SCAN", "program": "our DFT code", "energy_above_hull_meV_per_atom": 0, "magnetic_order": "none"}, "notes_on_the_results": {"notes": ["Charges from +5 to +1 were calculated, in a supercell of 72 atoms whose images lie 9.7 Å apart. There, at one mean-value k-point, away from Γ, VASP relaxed 32 defect structures with PBEsol, and then, with r²SCAN, the best at each charge that the defect held. A relaxation stops, often at its first step in the second functional, once it is predicted to gain under 4 meV more in the first or 8 meV in the second, and that gain is counted. One that runs out of steps may have up to 50 meV left. The size correction (after Kumagai and Oba) uses a static permittivity of 9.8.", "Aligned by the mean electrostatic potential, HSE06's valence-band top lies 0.50 eV below r²SCAN's, and its conduction-band bottom 0.01 eV above r²SCAN's, whose gap is 1.72 eV with the supercell's settings. Unless it is said below, a deep level stays put while those edges move, so its depth changes by that edge's shift.", "With r²SCAN, VASP also relaxed the states that are stable or nearly so in a larger supercell, of 144 atoms whose images lie 12.7 Å apart, and corrected them likewise. That changed their energies by −0.09 eV at +3, −0.09 eV at +2 and −0.03 eV at +1. The results include those changes, while the structures and any other state's energy are the first cell's. Counting from the valence-band top, the first cell alone gave (+2/+1) at 1.30 eV; (+1/0) shallow, about 0.042 eV from the conduction-band bottom by a hydrogen-like model.", "The level (+1/0) is shallow: no supercell had that charge, and a hydrogen-like model with a calculated band mass of 0.29 free-electron masses binds it by roughly 0.042 eV.", "At a charge of +2, with five unpaired electrons and 81% of the atoms' spin on one Mn, it has 4 C at 1.96 Å and 6 Si at 2.34 Å. At a charge of +1, it has 4 Si at 2.07 Å and 6 C at 2.18 Å.", "From its element at 0 K, whatever else that would form, it costs 0.25 eV less.", "Where Mn has a partly filled d or f shell, its levels are less sure, since r²SCAN misplaces such a shell. No run was made at a charge of 0, so a deeper state there isn't ruled out. No run was made at a negative charge, since the search stops where PBEsol shows no level of the defect's own for more electrons, so such a state isn't ruled out.", "With the Fermi level at the valence-band top, the formation energy is 4.65 eV at a charge of +5 and 3.48 eV at +4. By these runs those charges are never stable, and in a larger cell the defect may not keep them.", "The size correction reaches 2.5 eV in the first supercell, so the energy at a charge of +3 is less sure. Only its likeliest places were calculated, so a lower one may have been missed. Only the nearest neighbours are listed, so longer bonds may be left out.", "The functionals r²SCAN and HSE06 agree that this defect can turn positive (a donor level), and that it is stable at a charge of +2, +1 and 0. A level counts here however deep it is, and needn't dope the crystal. Further charges may be stable in each. The defect has no settled list of charges in DD-RSH-CAM. Of the levels that can be compared, (+2/+1) differs most: r²SCAN and HSE06 put it 61% and 65% of the way up their gaps, and differ by 4% of the gap. Levels that aren't settled in DD-RSH-CAM are left out of this comparison, and the functionals may differ more on those. These results aren't independent: each hybrid starts from r²SCAN's structures and spins and tries no other charge, and r²SCAN takes HSE06's band edges.", "Across a series of dopants between the atoms in this crystal, r²SCAN, HSE06 and DD-RSH-CAM agree on the trend of the levels that all three give as values. Among 9 dopants, 35 pairs of those levels have the same charges and lie at least 5% of the gap apart in some functional, and all three put 35 of these pairs in the same order. That leaves out any level that one of them doesn't settle, on which they may agree less. On whether a dopant can turn positive, negative, both or neither anywhere in the gap, they agree for 9 of the 9 whose stable charges all three give."]}, "run_times": {"this_property": ["Our DFT code, r²SCAN single point (2 atoms, 432 k-points): 3 s on 4 vCPUs (AMD EPYC).", "Our DFT code, HSE06 single point with band energies (2 atoms, 432 k-points, bands at 1 k-point): 4 s on 16 vCPUs (AMD EPYC).", "Our DFT code, r²SCAN single point with band energies (2 atoms, 10×10×10 k-mesh, bands at 4 k-points): 3 s on 4 vCPUs (AMD EPYC).", "Our DFT code, r²SCAN DFPT Γ-point phonons, permittivity and Born charges with their ground state (2 atoms, 432 k-points, further k-points of its own for the field's response): 5 s on 4 vCPUs (AMD EPYC).", "pydefect, finite-size charge corrections, 40 runs: 2 to 4 s each on 4 vCPUs (AMD EPYC), summing to 95 s.", "Its runs, timed or not, include those on the perfect crystal, and any on an element, but not those behind its hull of competing phases."]}}